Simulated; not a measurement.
{"formula": "YPt2Si2", "space_group": "Fmmm", "property": "plasma frequency and Fermi velocity", "method": {"name": "r²SCAN", "program": "The DFT code and BoltzTraP2 26.3.1", "known_error": "In our tests on 28 metals, its plasma frequencies missed the measured ones by 13% in the median and were mostly too high, most of all in the magnets Fe and FeSn, at 1.7 and 2.6 times the measured."}, "notes": ["BoltzTraP2 interpolated the bands from 407 irreducible k-points. The sums over the Fermi surface are at 300 K, without spin–orbit coupling. The plasma frequency is Drude's, unscreened. All electrons are taken to have one mean free path λ, which isn't calculated. Correlations that make electrons heavier are left out."], "caution": "The crystal's structure or ground state is in some doubt; see the notes after the results.", "values": {"plasma_frequency_eV": 5.06, "rms_fermi_velocity_1e5_m_per_s": 6.65, "resistivity_times_mean_free_path_1e-16_ohm_m2": 14.0, "lowest_plasma_frequency_eV": 3.82, "highest_plasma_frequency_eV": 6.04, "resistivity_times_mean_free_path_along_best_axis_1e-16_ohm_m2": 9.98, "resistivity_times_mean_free_path_along_worst_axis_1e-16_ohm_m2": 23.3}, "structure": {"cell": {"a": 5.589, "b": 6.264, "c": 9.796}, "sites": [["Y", "4a", 0, 0, 0], ["Pt", "8f", 0.25, 0.25, 0.25], ["Si", "8i", 0, 0, 0.3806]], "relaxed_in": "r²SCAN", "starting_structure": "a calculated one from the Alexandria database"}, "ground_state": {"method": "r²SCAN", "program": "dft", "energy_above_hull_meV_per_atom": 64, "magnetic_order": "none"}, "notes_on_the_results": {"notes": ["The plasma frequency is 6.04 eV along c, 5.09 along b and 3.82 along a, with a root mean square of 5.06. On their own k-mesh, these sums have 0.38 states per eV and atom at the Fermi level.", "The resistivity times λ is 9.98 × 10⁻¹⁶ Ω m² along c, 14.1 along b and 23.3 along a, with a harmonic mean of 14.0.", "The remaining notes are on the crystal's structure and ground state.", "The crystal lies 64 meV per atom above another structure of this formula, one from the Materials Project in space group P4/nmm."]}, "run_times": {"this_property": ["r²SCAN single point with band energies, 3 runs (5 atoms, 512 k-points): from 14 s (bands at 175 k-points) to 45 s (bands at 320 k-points) on 4 vCPUs (Intel Xeon), summing to 79 s.", "BoltzTraP2, band interpolation and Boltzmann transport, 2 runs (5 atoms, 4 bands): 8 s (175 irreducible k-points) and 10 s (407 irreducible k-points) on 4 vCPUs (AMD EPYC).", "Together these used 6.5 vCPU-minutes."]}}